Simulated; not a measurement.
{"formula": "Sn3N4", "space_group": "Fd-3m", "property": "relaxed structure and ground state", "method": {"name": "RPBE", "program": "dft", "in_general": "The crystal is relaxed with density functional theory in a plane-wave PAW code, using RPBE, a GGA functional, with spin. DFT starts from a learned potential's guess (PET-MAD or PET-OMat) where that lies near the starting structure, and from the starting structure too where the guess goes far. A few collinear magnetic orders are tried wherever a moment survives, and the relaxation keeps the starting symmetry unless such an order lowers it. All this is at 0 K, for perfectly ordered crystals, without zero-point energy, spin–orbit coupling, a Hubbard U or long-range dispersion forces."}, "values": {"volume_Å3_per_atom": 13.91, "density_g_per_cm3": 7.03, "formation_energy_eV_per_atom": 0.419, "band_gap_eV": 0.07, "least_direct_gap_eV": 0.07, "magnetic_order": "none"}, "structure": {"origin_choice": 2, "cell": {"a": 9.201}, "sites": [["Sn", "8a", 0.125, 0.125, 0.125], ["Sn", "16d", 0.5, 0.5, 0.5], ["N", "32e", 0.2592, 0.2592, 0.2592]], "relaxed_in": "RPBE", "starting_structure": "a calculated one from the Materials Project", "before_relaxation": {"space_group": "Fd-3m", "origin_choice": 2, "cell": {"a": 9.048}, "sites": [["Sn", "8a", 0.125, 0.125, 0.125], ["Sn", "16d", 0.5, 0.5, 0.5], ["N", "32e", 0.259, 0.259, 0.259]]}}, "notes_on_the_results": {"notes": ["Relaxed Sn₃N₄: space group Fd-3m, 14 atoms in the primitive cell, 13.91 Å³ per atom, 7.03 g/cm³", "Neighbours: Sn1 has 4 N at 2.14 Å [SnN₄ tetrahedron]. Sn2 has 6 N at 2.22 Å [SnN₆ octahedron, angles 86 to 94°]. N has 4 Sn (1 at 2.14 and 3 at 2.22 Å). The shortest Sn–Sn distance is 3.25 Å.", "Formation energy: 0.419 eV per atom, from grey Sn (space group Fd-3m) and N₂ molecules.", "Magnetism: no moments survive from a start with parallel spins.", "Band gap (RPBE): 0.07 eV, direct, at Γ."]}, "run_times": {"this_calculation": ["RPBE single point, 4 runs (14 atoms): from 3 s (6×6×6 k-mesh, light settings) to 5 s (8×8×8 k-mesh) on 4 vCPUs (AMD EPYC), summing to 16 s.", "RPBE relaxation, 2 runs (14 atoms): 5 s (5×5×5 k-mesh, 5 steps) and 5 s (6×6×6 k-mesh, 2 steps) on 4 vCPUs (AMD EPYC).", "RPBE single point with band energies, 2 runs (14 atoms, 6×6×6 k-mesh): 3 s (bands at 2 k-points) and 5 s (bands at 51 k-points) on 4 vCPUs (AMD EPYC).", "Together these used 2.3 vCPU-minutes."]}}